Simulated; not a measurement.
{"formula": "Mg5Pd10Si16", "space_group": "F-43m", "property": "Seebeck coefficient against doping and temperature", "of": {"carriers": "electrons"}, "method": {"name": "Boltzmann equation at a constant relaxation time, on r²SCAN's bands with spin–orbit coupling", "program": "The DFT code and BoltzTraP2 26.3.1", "known_error": "In our tests on six undoped semimetals at 300 K, it had the wrong sign in four, and missed the measured coefficients by 9 to 177 μV/K. In later tests with the DFT code on ScAs and WSi₂, whose bands overlap by over 1 eV, it had the right signs, and missed their small coefficients by up to 7 μV/K. Our only test on a doped crystal whose bands overlap by over 0.1 eV in r²SCAN was Cu₃SbSe₄, which is really a semiconductor, and there it missed measured coefficients by up to 340 μV/K."}, "notes": ["BoltzTraP2 interpolated the bands from 511 k-points that symmetry leaves distinct, and misses further points near the edges by about 2 meV.", "Each mass is that of one parabolic band with as many electrons and the same conductivity or Seebeck coefficient. Those are of the electrons alone, and count the undoped crystal's own among them.", "While one sign of carrier conducts, the coefficient depends on how the relaxation time changes with energy, and not on its length. The second set of values has scattering in proportion to the density of states, which in doped crystals missed measurements by more, nearly always falling short, and sometimes had the wrong sign. Among undoped semimetals it had the measured sign in CoSi, NbP, NbAs, TaAs and ScAs, but on r²SCAN's bands not in Fe₂VAl.", "Doping only moves the Fermi level in the static crystal's bands, which is crude at 10²¹ per cm³. Phonon drag and polarons are left out, and whether the crystal can be so doped or so heated isn't calculated."], "caution": "Some of these results are doubtful; see the notes after them.", "structure": {"cell": {"a": 12.579}, "sites": [["Mg", "4a", 0, 0, 0], ["Mg", "16e", 0.3464, 0.3464, 0.3464], ["Pd", "16e", 0.1271, 0.1271, 0.1271], ["Pd", "24f", 0.2637, 0, 0], ["Si", "16e", 0.5717, 0.5717, 0.5717], ["Si", "48h", 0.1838, 0.1838, 0.955]], "relaxed_in": "r²SCAN", "starting_structure": "a measured one from the Crystallography Open Database"}, "values": {"net_doping_per_cm3": [1e+18, 1e+19, 1e+20, 1e+21], "seebeck_coefficient_microvolt_per_K": {"300 K": [-73, -73, -73, -41], "600 K": [-51, -51, -54, -46], "900 K": [-44, -44, -45, -44]}, "seebeck_coefficient_with_scattering_by_density_of_states_microvolt_per_K": {"300 K": [-4, -4, -10, -43], "600 K": [-15, -16, -18, -32], "900 K": [9, 9, 6, -12]}, "conductivity_over_relaxation_time_1e18_per_ohm_m_s": {"300 K": [32, 32, 35, 59], "600 K": [38, 38, 39, 53], "900 K": [42, 42, 43, 51]}, "undoped_seebeck_coefficient_microvolt_per_K": {"300 K": -73, "600 K": -51, "900 K": -44}, "undoped_seebeck_coefficient_with_scattering_by_density_of_states_microvolt_per_K": {"300 K": -4, "600 K": -15, "900 K": 9}, "undoped_conductivity_over_relaxation_time_1e18_per_ohm_m_s": {"300 K": 32, "600 K": 38, "900 K": 42}, "undoped_carriers_of_each_sign_per_cm3": {"300 K": 3.6e+20, "600 K": 5.5e+20, "900 K": 7.9e+20}, "fermi_level_above_the_conduction_band_bottom_eV": {"300 K": [0.03, 0.03, 0.03, 0.09], "600 K": [0.02, 0.02, 0.02, 0.09], "900 K": [0.01, 0.01, 0.02, 0.08]}, "conductivity_mass_in_electron_masses": {"300 K": [0.55, 0.55, 0.56, 0.69], "600 K": [0.73, 0.73, 0.74, 0.86], "900 K": [0.94, 0.94, 0.95, 1.1]}, "seebeck_mass_in_electron_masses": {"300 K": [3.2, 3.2, 3.1, 2.1], "600 K": [2.2, 2.2, 2.2, 1.7], "900 K": [1.8, 1.8, 1.7, 1.5]}, "highest_power_factor_over_relaxation_time_1e10_W_per_m_K2_s": {"300 K": 19, "600 K": 14, "900 K": 10}, "doping_at_that_power_factor_per_cm3": {"300 K": 2e+20, "600 K": 6e+20, "900 K": 7e+20}, "seebeck_coefficient_at_that_power_factor_microvolt_per_K": {"300 K": -72, "600 K": -55, "900 K": -46}, "overlap_of_these_bands_eV": 0.36}, "ground_state": {"method": "r²SCAN", "program": "dft", "energy_above_hull_meV_per_atom": 3, "magnetic_order": "none"}, "notes_on_the_results": {"notes": ["The undoped crystal's own electrons and holes change the coefficient by 10 μV/K or more up to 10²¹ per cm³ at 300 K, up to 10²¹ at 600 K and up to 10²¹ at 900 K, and the second set's often at heavier doping and lower temperature too. Those values hang on the overlap, and on giving electrons and holes the same relaxation time. HSE06 gives these bands no gap.", "The bands have an overlap of 0.36 eV, against an overlap of 0.36 eV without spin–orbit coupling. A narrow gap or an overlap can change much with the method, and these results with it.", "Within 0.3 eV of their bottom, the conduction bands have minima at a point near k = (0.8, 0.2, 0.2) (24 valleys), at a point near k = (0.45, 0.25, 0.02) (19 valleys, in one spin–orbit branch, 0.07 eV higher), at L (4 valleys, 0.23 eV higher), at a point near k = (0.67, 0.33, 0) (24 valleys, in one spin–orbit branch, 0.23 eV higher) and further off at other points. Here k is in the reciprocal axes of the conventional cell. Valleys with a barrier of under 15 meV between them count as one. Where the coupling parts the spins, a valley that is named for a point may lie beside it.", "If the real crystal has a gap, even HSE06 may leave it too narrow or closed, since the structure was relaxed without one, which can move the bonds that set it.", "The undoped values hang on the overlap, and the coefficient above all on the assumption that electrons and holes have the same relaxation time. At 900 K the two sets disagree even in its sign, so the bands alone don't settle it.", "The highest power factor is sought among the dopings of 10¹⁷ to 10²¹ per cm³ that give the coefficient the carriers' own sign, and leave the Fermi level within 0.5 eV of the overlap. At 300, 600 and 900 K its coefficient is under 100 μV/K in size, so the carriers' own conduction of heat would leave a poor thermoelectric."]}, "run_times": {"this_property": ["r²SCAN+SOC single point with band energies, 6 runs (31 atoms, 5×5×5 k-mesh): from 58 s (bands at 10 k-points) to 4.6 min (bands at 104 k-points) on 16 vCPUs, summing to 22 min.", "BoltzTraP2, band interpolation and Boltzmann transport (31 atoms, 28 bands, 511 irreducible k-points): 13 s on 4 vCPUs (AMD EPYC).", "BoltzTraP2, band interpolation and search for valleys (31 atoms, 28 bands, 511 irreducible k-points): 10 s on 4 vCPUs (AMD EPYC).", "Together these used 5.8 vCPU-hours."]}}